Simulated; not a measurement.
{"formula": "MgMnTe2", "space_group": "P-4m2", "property": "dielectric response", "method": {"name": "r²SCAN+rVV10 finite displacements for the vibrations and the Born charges, by forces and Berry phases, and PBEsol+U (U = 3.9 eV on Mn) perturbation theory for the electronic permittivity, at 0 K, in its magnetic order", "program": "dft", "known_error": "In our tests on magnetic insulators, nearly all with a U, PBEsol's electronic permittivity on its own structures was typically 17% above the measured one (17 crystals, whose mean errors ran from 5 to 40%), and in CrN, where it stood in as it does here, both permittivities were about 35% above those of one measured film."}, "notes": ["The indices and the reflectance, at normal incidence, hold well below the gap and above the vibrations, and the polarisability is by Clausius and Mossotti's relation. A single permittivity is a mean over directions, and the single index and the reflectance follow from the mean electronic permittivity. The principal indices are listed lowest first, and the birefringence is their spread.", "Tensors have x along a and y in the plane of a and b, and a Born tensor is that of the atom at its site's listed position, with a row for each direction of the field.", "The listed frequencies are harmonic, at Γ and transverse, with each degenerate set given once. Stability away from Γ wasn't calculated.", "The static permittivity is for a cell that keeps its shape, so it leaves out any part from a piezoelectric strain.", "The values leave out spin–orbit coupling.", "The remaining notes are on the crystal's structure and ground state.", "Without a U, the gap in r²SCAN+rVV10 of a compound with moments on an open d shell can be several times too narrow.", "With spin–orbit coupling a gap in r²SCAN+rVV10 is usually too narrow, so it needn't be nearer the real one than the gap without.", "r²SCAN+rVV10 can choose the wrong magnetic order, or give one to a crystal that really has none."], "caution": "Some of these results are doubtful; see the notes after them.", "structure": {"cell": {"a": 4.495, "c": 6.363}, "sites": [["Mg", "1a", 0, 0, 0], ["Mn", "1c", 0.5, 0.5, 0.5], ["Te", "2g", 0, 0.5, 0.2576]], "relaxed_in": "r²SCAN+rVV10", "starting_structure": "a calculated one from the Materials Project"}, "values": {"static_permittivity": 8.29, "electronic_permittivity": 6.14, "ionic_permittivity": 2.15, "refractive_index": 2.48, "principal_refractive_indices": [2.466, 2.484, 2.484], "birefringence": 0.019, "reflectance_below_the_gap": 0.181, "electronic_polarisability_Å3_per_formula_unit": 19.4, "static_permittivity_tensor": [[8.33, 0, 0], [0, 8.33, 0], [0, 0, 8.21]], "electronic_permittivity_tensor": [[6.17, 0, 0], [0, 6.17, 0], [0, 0, 6.08]], "born_charges_e": [{"site": "Mg", "mean": 1.97, "tensor": [[1.85, 0, 0], [0, 1.85, 0], [0, 0, 2.21]]}, {"site": "Mn", "mean": 1.78, "tensor": [[1.91, 0, 0], [0, 1.91, 0], [0, 0, 1.52]]}, {"site": "Te", "mean": -1.87, "tensor": [[-2.09, 0, 0], [0, -1.67, 0], [0, 0, -1.86]]}], "infrared_active_frequencies_cm-1": [51, 188, 189, 239, 266], "permittivity_that_each_adds": [0.02, 0.63, 0.35, 0.79, 0.36], "other_optical_frequencies_cm-1": [124], "highest_polar_longitudinal_frequency_cm-1": 292}, "ground_state": {"method": "r²SCAN+rVV10", "program": "dft", "energy_above_hull_meV_per_atom": 19, "magnetic_order": "antiferromagnetic"}, "notes_on_the_results": {"notes": ["Those differ slightly, which adds to the error of any difference between the runs, and can by itself fail a check.", "Perturbation theory here doesn't take r²SCAN with spin, so the electronic permittivity is PBEsol+U's, on the same structure. HSE06 gave no electronic permittivity. The response to a field didn't converge with the k-points of our usual mesh, and no finer one was run. So PBEsol stood in for HSE06, with a U of 3.9 eV on Mn. In our tests PBEsol+U's value was 8 to 34% above HSE06's in seven magnets, and 81% in one with a narrow gap, so it doesn't compare well with another crystal's in HSE06.", "Of the 2.15 that the ions add to the mean permittivity, 0.79 comes from the vibration at 239 cm⁻¹ (kinetic energy 83% Mg and 17% Te), 0.63 from that at 188 cm⁻¹ (68% Mn and 32% Te) and 0.36 from that at 266 cm⁻¹ (92% Mg). The polar vibrations' mean frequency, weighted by what each adds and taken over inverse squares, is 214 cm⁻¹. That leaves out those under 188 cm⁻¹, which together add only 0.02.", "The lowest optical vibration's kinetic energy is 75% Te and 16% Mn, and the highest one's 92% Mg.", "For comparison, the crystal was relaxed again and calculated wholly in PBEsol, with a U of 3.9 eV on Mn, without dispersion forces. Its volume there is 1.6% larger. Its gap on the k-mesh is then 2.37 eV. That gives a mean electronic permittivity of 6.10 and a static one of 8.29, with the lowest vibration at 48 cm⁻¹. That relaxation, and any run in PBEsol with phonons or Berry phases, count in this record's times, but not in its values.", "A separate calculation in HSE06, on the structure that is given, and free to go on to a finer k-mesh, gave a mean electronic permittivity of 5.50."]}, "run_times": {"this_property": ["r²SCAN+rVV10 finite-difference Γ-point phonons with their ground state (8 atoms, 75 k-points, spin-polarised): 97 s on 16 vCPUs (Intel Xeon).", "r²SCAN+rVV10 single point with Berry-phase polarisation, 2 runs (8 atoms, 5×5×5 k-mesh, spin-polarised): 20 to 40 s each on 4 vCPUs (Intel Xeon).", "r²SCAN+rVV10 single point with Berry-phase polarisation, 6 runs (8 atoms, 5×5×5 k-mesh, spin-polarised): 8 to 20 s each on 16 vCPUs, summing to 98 s.", "HSE06 single point (8 atoms, 16 k-points, spin-polarised): 9 s on 16 vCPUs (AMD EPYC).", "HSE06 DFPT permittivity and Born charges with their ground state (8 atoms, 16 k-points, spin-polarised): 6.2 min on 32 vCPUs (Intel Xeon).", "PBEsol+U single point, 2 runs (8 atoms, spin-polarised): 5 s (32 k-points) and 8 s (147 k-points) on 4 vCPUs.", "PBEsol+U single point (8 atoms, 147 k-points, spin-polarised): 13 s on 4 vCPUs (Intel Xeon).", "PBEsol+U single point with band energies, 2 runs (8 atoms, 147 k-points, spin-polarised): 13 s (bands at 3 k-points) and 33 s (bands at 39 k-points) on 4 vCPUs (Intel Xeon).", "PBEsol+U DFPT permittivity and Born charges with their ground state (8 atoms, 16 k-points, spin-polarised): 48 s on 4 vCPUs (AMD EPYC).", "PBEsol+U DFPT permittivity and Born charges with their ground state (8 atoms, 75 k-points, further k-points of its own for the field's response, spin-polarised): 20 s on 16 vCPUs (AMD EPYC).", "PBEsol+U relaxation (8 atoms, 32 k-points, spin-polarised, 5 steps): 11 s on 4 vCPUs (AMD EPYC 9R45).", "PBEsol+U single point with band energies, 2 runs (8 atoms, 147 k-points, spin-polarised): 15 s (bands at 3 k-points) and 29 s (bands at 39 k-points) on 4 vCPUs (Intel Xeon 6975P-C).", "PBEsol+U DFPT Γ-point phonons, permittivity and Born charges with their ground state (8 atoms, 75 k-points, further k-points of its own for the field's response, spin-polarised): 85 s on 16 vCPUs (Intel Xeon).", "Together these used 4.9 vCPU-hours."]}}